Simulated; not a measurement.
{"formula": "TbPd2Si2", "space_group": "I4/mmm", "property": "surface energy and work function", "of": {"face": "(1 0 1)", "terminations": ["Pd, with Si at 0.51 Å beneath it as cut", "Tb, with Pd at 0.95 Å beneath it as cut"]}, "method": {"name": "r²SCAN on a slab", "program": "our DFT code", "known_error": "In our r²SCAN tests, work functions were 0.2 eV too low on average and up to 0.7 (37 faces of 16 crystals), and five elements' mean surface energies within 21% of measurement; compounds' are untested."}, "notes": ["The surface stress is rough: in our test on one face of a metal, it went from 0.8 to 1.9 N/m with the mesh and the thickness.", "The cut breaks 18.0 Tb–Pd (3.23 Å), 18.0 Tb–Si (3.15 Å), 9.0 Pd–Pd (2.93 Å) and 9.0 Pd–Si (2.45 Å) bonds per nm², for the two new faces together.", "The slab's two sides differ, so its energy and stress are their means, and any pair of numbers is in the order of the terminations.", "The slab is bare and stoichiometric. A learned potential (PET-OMat) chose its cut and starting positions, from which r²SCAN relaxed it, with its middle held. A reconstruction may have been missed, and no other thickness was tried.", "The remaining notes are on the crystal's structure and ground state.", "Tb is calculated as trivalent, with its 4f electrons held in the core, so their moment and levels are left out. Its PAW file is pslibrary's, regenerated with an added f projector that was set by agreement with VASP."], "values": {"mean_surface_energy_J_per_m2": 1.67, "work_function_eV": [4.88, 2.51], "mean_tensile_surface_stress_averaged_over_directions_N_per_m": 0.8, "outer_atoms_move_out_from_slab_middle_A": [{"Pd": -0.26}, {"Tb": -0.32}]}, "structure": {"cell": {"a": 4.141, "c": 9.904}, "sites": [["Tb", "2a", 0, 0, 0], ["Pd", "4d", 0, 0.5, 0.25], ["Si", "4e", 0, 0, 0.3827]], "relaxed_in": "r²SCAN", "starting_structure": "a measured one from the Crystallography Open Database", "slab": {"atoms": 20, "thickness_A": 15.3, "surface_cell": {"a": 4.14, "b": 5.75, "gamma": 111.1}}}, "ground_state": {"method": "r²SCAN", "program": "our DFT code", "energy_above_hull_meV_per_atom": 0, "magnetic_order_without_4f_moments": "none"}, "notes_on_the_results": {"notes": ["Another cut of this face gives 1.67 J/m²."]}, "run_times": {"this_property": ["The learned potential PET-OMat, first guess at the structure, which DFT may not use (5 atoms): 8 s on 4 vCPUs (Intel Xeon).", "The learned potential PET-OMat, screening and relaxations of candidate slabs, 4 runs (at most 112 atoms): from 30 s (1 face) to 2.4 min (12 faces) on 16 vCPUs (AMD EPYC), summing to 4.4 min.", "Our DFT code, r²SCAN relaxation in a fixed cell, 6 runs (cell with vacuum): from 17 s (15 atoms, 81 k-points, 5 steps) to 56 s (30 atoms, 45 k-points, 6 steps) on 16 vCPUs (AMD EPYC), summing to 4.5 min.", "Our DFT code, r²SCAN single point, 8 runs: from 20 s (10 atoms, 1,400 k-points) to 91 s (30 atoms, 98 k-points, cell with vacuum) on 16 vCPUs (AMD EPYC), summing to 7.1 min.", "Our DFT code, r²SCAN single point, 4 runs: from 16 s (5 atoms, 14×14×14 k-mesh) to 61 s (5 atoms, 2,548 k-points) on 4 vCPUs (AMD EPYC), summing to 2.7 min.", "Together these used 4.5 vCPU-hours.", "These runs were for 6 cuts of its faces together."]}}